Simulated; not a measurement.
{"formula": "BiRuO4", "space_group": "P2_1/c", "property": "dielectric response", "method": {"name": "r²SCAN finite displacements for the vibrations and the Born charges, by forces and Berry phases, and PBEsol+U (U = 3.5 eV on Ru) perturbation theory for the electronic permittivity, at 0 K, in its magnetic order", "program": "dft", "known_error": "In our tests on magnetic insulators, nearly all with a U, PBEsol's electronic permittivity on its own structures was typically 17% above the measured one (17 crystals, whose mean errors ran from 5 to 40%), and in CrN, where it stood in as it does here, both permittivities were about 35% above those of one measured film, but no tested crystal had a moment on a 4d or 5d metal."}, "notes": ["The indices and the reflectance, at normal incidence, hold well below the gap and above the vibrations, and the polarisability is by Clausius and Mossotti's relation. A single permittivity is a mean over directions, and the single index and the reflectance follow from the mean electronic permittivity. The principal indices are listed lowest first, and the birefringence is their spread.", "Tensors have x along a and y in the plane of a and b, and a Born tensor is that of the atom at its site's listed position, with a row for each direction of the field. An element's sites are numbered in the structure's order.", "The listed frequencies are harmonic, at Γ and transverse, with each degenerate set given once. Stability away from Γ wasn't calculated.", "The values leave out spin–orbit coupling.", "The remaining notes are on the crystal's structure and ground state.", "The magnetic orders were compared without spin–orbit coupling, which is strong on Ru, and can change which is lowest.", "r²SCAN can choose the wrong magnetic order, or give one to a crystal that really has none."], "caution": "Some of these results are doubtful; see the notes after them.", "values": {"static_permittivity": 77.7, "electronic_permittivity": 18.1, "ionic_permittivity": 59.7, "refractive_index": 4.25, "principal_refractive_indices": [3.849, 4.199, 4.664], "birefringence": 0.815, "reflectance_below_the_gap": 0.383, "electronic_polarisability_Å3_per_formula_unit": 15.4, "static_permittivity_tensor": [[64.7, 0, -12.3], [0, 110, 0], [-12.3, 0, 58.4]], "electronic_permittivity_tensor": [[14.9, 0, -0.6], [0, 21.8, 0], [-0.6, 0, 17.5]], "born_charges_e": [{"site": "Bi", "mean": 5.44, "tensor": [[5.33, 0.5, -0.19], [-0.02, 6.08, 0.03], [-0.04, -0.11, 4.93]]}, {"site": "Ru", "mean": 8.92, "tensor": [[7.62, -0.37, -0.68], [0.84, 10.02, 0.86], [-0.67, 1.87, 9.13]]}, {"site": "O1", "mean": -3.59, "tensor": [[-4.8, 0.19, -0.68], [-1.13, -3.61, 0.67], [-0.44, 0.39, -2.36]]}, {"site": "O2", "mean": -3.23, "tensor": [[-2.32, 1.08, 0.07], [1.44, -4.5, 0.94], [0.03, 0.41, -2.87]]}, {"site": "O3", "mean": -3.86, "tensor": [[-1.42, -1.0, 1.27], [-0.67, -3.1, -1.11], [1.12, -0.04, -7.04]]}, {"site": "O4", "mean": -3.69, "tensor": [[-4.41, -1.59, 0.2], [-1.96, -4.88, -1.07], [0, -0.96, -1.79]]}], "infrared_active_frequencies_cm-1": [61, 88, 95, 107, 119, 133, 161, 186, 203, 218, 228, 237, 249, 272, 287, 310, 310, 316, 328, 351, 359, 366, 432, 440, 446, 479, 526, 529, 539, 615, 618, 701, 711], "permittivity_that_each_adds": [1.56, 1.02, 7.87, 2.08, 13.7, 3.47, 0.27, 0.69, 0.86, 0.67, 6.37, 2.65, 1.16, 3.51, 2.61, 0.0, 0.17, 1.1, 0.67, 2.28, 1.38, 0.95, 0.26, 0.03, 1.92, 0.36, 0.38, 0.89, 0.52, 0.07, 0.12, 0.04, 0.0], "other_optical_frequencies_cm-1": [50, 54, 84, 86, 89, 94, 129, 133, 155, 160, 166, 202, 218, 237, 272, 282, 284, 300, 318, 332, 342, 359, 362, 393, 415, 420, 427, 470, 493, 514, 516, 559, 596, 617, 666, 730], "highest_polar_longitudinal_frequency_cm-1": 711}, "structure": {"cell": {"a": 7.479, "b": 5.468, "c": 7.553, "beta": 101.46}, "sites": [["Bi", "4e", 0.164, 0.218, 0.3905], ["Ru", "4e", 0.3352, 0.7345, 0.2031], ["O", "4e", 0.1096, 0.5298, 0.1791], ["O", "4e", 0.1789, 0.0026, 0.134], ["O", "4e", 0.3295, 0.6565, 0.9502], ["O", "4e", 0.4431, 0.0879, 0.7874]], "relaxed_in": "r²SCAN", "starting_structure": "a calculated one from the Alexandria database"}, "ground_state": {"method": "r²SCAN", "program": "dft", "energy_above_hull_meV_per_atom": 0, "magnetic_order": "antiferromagnetic"}, "notes_on_the_results": {"notes": ["Those differ slightly, which adds to the error of any difference between the runs, and can by itself fail a check.", "Perturbation theory here doesn't take r²SCAN with spin, so the electronic permittivity is PBEsol+U's, on the same structure. HSE06 gave no electronic permittivity. The response to a field didn't converge with the k-points of our usual mesh, and no finer one was run. So PBEsol stood in for HSE06, with a U of 3.5 eV on Ru. In our tests PBEsol+U's value was 8 to 34% above HSE06's in seven magnets, and 81% in one with a narrow gap, so it doesn't compare well with another crystal's in HSE06.", "Of the 59.7 that the ions add to the mean permittivity, 13.7 comes from the vibration at 119 cm⁻¹ (kinetic energy 52% Bi, 34% O and 14% Ru), 7.87 from that at 95 cm⁻¹ (47% Bi, 36% O and 17% Ru) and 6.37 from that at 228 cm⁻¹ (78% O and 21% Ru). The lowest vibration that adds 0.1 or more is at 61 cm⁻¹ (91% Bi), and adds 1.56. The polar vibrations' mean frequency, weighted by what each adds and taken over inverse squares, is 137 cm⁻¹.", "The lowest optical vibration's kinetic energy is 90% Bi, and the highest one's 99% O.", "With so narrow a gap the electronic permittivity can be far off.", "Whether it has a gap depends on its magnetic state, since it is a metal in at least one other that was tried.", "The structure's symmetry forbids piezoelectricity.", "For comparison, the crystal was relaxed again and calculated wholly in PBEsol, with a U of 3.5 eV on Ru. Its volume there is 1.1% smaller. Its gap on the k-mesh is then 0.46 eV. That gives a mean electronic permittivity of 19.57 and a static one of 63.5, with the lowest vibration at 52 cm⁻¹. That relaxation, and any run in PBEsol with phonons or Berry phases, count in this record's times, but not in its values.", "The remaining notes are on the crystal's structure and ground state.", "The ground state's band edges weren't searched for again with spin–orbit coupling, so its gap with that may be too wide.", "Without a U, the gap in r²SCAN of a compound with moments on an open d shell can be several times too narrow."]}, "run_times": {"this_property": ["r²SCAN finite-difference Γ-point phonons with their ground state (48 atoms, 72 k-points, spin-polarised): 3.3 h on 16 vCPUs (AMD EPYC).", "r²SCAN single point with Berry-phase polarisation, 37 runs (48 atoms, 105 k-points, spin-polarised): 8.2 to 31 min each on 16 vCPUs (AMD EPYC), summing to 14 h.", "HSE06 single point (48 atoms, 12 k-points, spin-polarised): 1.9 min on 16 vCPUs (AMD EPYC).", "HSE06 DFPT permittivity and Born charges with their ground state (48 atoms, 12 k-points, spin-polarised): 92 min on 32 vCPUs (AMD EPYC).", "PBEsol+U single point, 3 runs (48 atoms, spin-polarised): from 15 s (18 k-points) to 57 s (72 k-points) on 16 vCPUs (AMD EPYC), summing to 1.7 min.", "PBEsol+U single point with band energies, 6 runs (48 atoms, spin-polarised): from 46 s (64 k-points, bands at 15 k-points) to 2.2 min (72 k-points, bands at 94 k-points) on 16 vCPUs (AMD EPYC), summing to 9.0 min.", "PBEsol+U DFPT permittivity and Born charges with their ground state (48 atoms, 72 k-points, 96-point k-mesh for the field's response in a reduced basis, spin-polarised): 46 min on 32 vCPUs (Intel Xeon).", "PBEsol+U DFPT permittivity and Born charges with their ground state (48 atoms, 252 k-points, further k-points of its own for the field's response, spin-polarised): 12 min on 16 vCPUs (AMD EPYC).", "PBEsol+U relaxation (48 atoms, 36 k-points, spin-polarised, 8 steps): 68 s on 16 vCPUs (AMD EPYC).", "PBEsol+U DFPT Γ-point phonons, permittivity and Born charges with their ground state (48 atoms, 64 k-points, further k-points of its own for the field's response, spin-polarised): 39 min on 16 vCPUs (AMD EPYC).", "Together these used 367 vCPU-hours."]}}